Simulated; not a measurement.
{"formula": "NaGaTe2", "space_group": "I4/mcm", "property": "relaxed structure and formation energy", "method": {"name": "r²SCAN+rVV10", "program": "dft"}, "notes": ["The values with spin–orbit coupling rest on a further run, with no atom moved. All the others leave it out.", "The hull is built from a list of measured and predicted phases of these elements, in the same method. Most of those were relaxed by a learned potential and then loosely by DFT, which in a few left the potential's cell as it was.", "The formation energy is relative to bcc Na, α-Ga and trigonal Te."], "caution": "Some of these results are doubtful; see the notes after them.", "structure": {"cell": {"a": 8.152, "c": 6.812}, "sites": [["Na", "4a", 0, 0, 0.25], ["Ga", "4b", 0, 0.5, 0.25], ["Te", "8h", 0.1756, 0.6756, 0]], "relaxed_in": "r²SCAN+rVV10", "before_relaxation": {"source": "a calculated one from the Alexandria database", "space_group": "C2/c", "cell": {"a": 9.664, "b": 9.422, "c": 6.887, "beta": 127.62}, "sites": [["Na", "4e", 0, 0.0756, 0.25], ["Ga", "4e", 0, 0.5053, 0.25], ["Te", "8f", 0.1946, 0.3504, 0.1741]]}}, "values": {"formation_energy_eV_per_atom": -0.706, "energy_above_hull_meV_per_atom": 0, "cohesive_energy_eV_per_atom": 3.0, "band_gap_eV": 0.47, "gap_is_direct": false, "least_direct_gap_eV": 0.62, "density_g_per_cm3": 5.1, "volume_Å3_per_atom": 28.29, "magnetic_order": "none", "formation_energy_with_spin_orbit_eV_per_atom": -0.7, "band_gap_with_spin_orbit_eV": 0.4, "least_direct_gap_with_spin_orbit_eV": 0.63, "dimensions_of_bonding": 3, "is_polar": false, "nearest_neighbours_Å": {"Ga–Te": 2.65, "Na–Na": 3.41}, "neighbours": {"Na": "2 Na at 3.41 Å and 8 Te at 3.46 Å", "Ga": "4 Te at 2.65 Å [GaTe₄ tetrahedron, angles 100 to 114°]", "Te": "2 Ga at 2.65 Å (80° apart) and 4 Na at 3.46 Å"}, "shortest_distances_of_other_pairs_Å": {"Ga–Ga": 3.41}, "lowest_mixture_of_other_formulas": [{"formula": "NaGa3Te5", "space_group": "R32", "share_of_atoms": 0.45, "formation_energy_eV_per_atom": -0.561, "structure_is_from": "the Materials Project"}, {"formula": "Na5Ga2Te6", "space_group": "Cmc2_1", "share_of_atoms": 0.433, "formation_energy_eV_per_atom": -0.837, "structure_is_by_analogy": true}, {"formula": "Na2Ga2Te3", "space_group": "C2/m", "share_of_atoms": 0.117, "formation_energy_eV_per_atom": -0.747, "structure_is_by_analogy": true}], "energy_above_that_mixture_meV_per_atom": -3}, "notes_on_the_results": {"notes": ["DFT reaches this structure both by itself and after a learned potential has taken the relaxation's first steps. No distortion of lower symmetry was looked for, except any that an order of spins or orbitals brings, so the crystal may be unstable against one.", "With a gap as narrow as this crystal's, r²SCAN+rVV10 can put the wrong valley lowest, as it does in Ge.", "The crystal's relaxation began in space group C2/c with 8 atoms in the primitive cell, and ended within 0.03 Å of the higher symmetry of space group I4/mcm.", "Through its 8 Te, Na shares faces with 2 Na, edges with 4 Na and 4 Ga, and corners with 8 Na and 8 Ga. Through its 4 Te, Ga shares edges with 4 Na and 2 Ga, and corners with 8 Na.", "An estimate puts this formula's other structure higher. It rests on a stored DFT result in the DFT code's r²SCAN, shifted by a fit to the scale of the DFT code's r²SCAN+rVV10. Only the shift depends on a structure that a learned potential relaxed. The nearest is in space group I-42d, and is estimated to lie about 20 meV per atom higher.", "The relaxed crystal is itself among the listed phases, one from the Materials Project, and the Materials Project or the COD lists a sample in that entry's space group, which needn't be the relaxed crystal's.", "No moments survive from a start with parallel spins.", "The band gap is indirect, from a point near k = (0.25, 0.25, 0) to the zone-boundary point k = (1, 0, 0). The least direct gap lies at the zone-boundary point k = (1, 0, 0). Here k is in the reciprocal axes of the conventional cell.", "In r²SCAN+rVV10, a gap as narrow as this crystal's is often half the real one, or less."], "on_the_method": {"known_error": "On compounds with a large volume per atom in our tests, it missed measured formation enthalpies by 0.06 eV per atom and volumes by 1.7% on average. Its competing phases and elements may have used any of our builds. Put on one zero, their energies agreed within 0.13 meV per atom in nine of ten, but about one magnetic run in fifty ended in another state."}}, "run_times": {"relaxation_and_ground_state": ["The learned potential PET-MAD, first guess at the structure, which DFT may not use (8 atoms): 16 s on 4 vCPUs (Intel Xeon).", "r²SCAN+rVV10 single point, 3 runs (8 atoms, 45 k-points): from 5 s to 21 s (spin-polarised) on 4 vCPUs (Intel Xeon), summing to 46 s.", "r²SCAN+rVV10 relaxation, 4 runs (8 atoms): from 11 s (3×3×3 k-mesh, 2 steps) to 19 s (3×3×3 k-mesh, 9 steps) on 4 vCPUs (Intel Xeon), summing to 57 s.", "r²SCAN+rVV10 relaxation (8 atoms, 192 k-points, 5 steps): 16 s on 16 vCPUs (Intel Xeon).", "r²SCAN+rVV10 single point with band energies (8 atoms, 96 k-points, bands at 172 k-points): 16 s on 16 vCPUs (Intel Xeon).", "r²SCAN+rVV10 single point with band energies (8 atoms, 96 k-points, bands at 34 k-points): 20 s on 4 vCPUs (Intel Xeon).", "r²SCAN+rVV10+SOC single point with band energies (8 atoms, 45 k-points, bands at 11 k-points): 10 s on 16 vCPUs (Intel Xeon).", "Together these used 20 vCPU-minutes."]}}